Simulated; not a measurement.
{"formula": "La3NTe3", "space_group": "C2/m", "property": "dielectric response", "method": {"name": "r²SCAN perturbation theory for the field, and r²SCAN+rVV10 finite displacements for the vibrations, at 0 K", "program": "dft", "known_error": "In our tests against measurements, in r²SCAN, electronic permittivities of main-group and closed-shell compounds were typically 4% too high (65 crystals), and static ones from 20 to 40 were 16% off (20, mostly measured at room temperature)."}, "notes": ["In our tests on crystals that have gaps under 1.5 eV and no Pb or Bi, the electronic permittivity was up to 40% off.", "The indices and the reflectance, at normal incidence, hold well below the gap and above the vibrations, and the polarisability is by Clausius and Mossotti's relation. A single permittivity is a mean over directions, and the single index and the reflectance follow from the mean electronic permittivity. The principal indices are listed lowest first, and the birefringence is their spread.", "Tensors have x along a and y in the plane of a and b, and a Born tensor is that of the atom at its site's listed position, with a row for each direction of the field. An element's sites are numbered in the structure's order.", "The listed frequencies are harmonic, at Γ and transverse, with each degenerate set given once. Stability away from Γ wasn't calculated.", "The values leave out spin–orbit coupling.", "The remaining notes are on the crystal's structure and ground state.", "The gap in r²SCAN+rVV10 is typically 20 to 30% too narrow, by our tests."], "structure": {"cell": {"a": 8.797, "b": 13.007, "c": 7.905, "beta": 102.78}, "sites": [["La", "4i", 0.1031, 0, 0.3371], ["La", "8j", 0.2049, 0.3555, 0.2197], ["N", "4i", 0.1691, 0, 0.6508], ["Te", "4g", 0, 0.1633, 0], ["Te", "4h", 0, 0.2525, 0.5], ["Te", "4i", 0.3895, 0, 0.1541]], "relaxed_in": "r²SCAN+rVV10", "starting_structure": "a calculated one from the Alexandria database"}, "values": {"static_permittivity": 23.1, "electronic_permittivity": 8.14, "ionic_permittivity": 15.0, "refractive_index": 2.85, "principal_refractive_indices": [2.8, 2.829, 2.928], "birefringence": 0.128, "reflectance_below_the_gap": 0.231, "electronic_polarisability_Å3_per_formula_unit": 37.1, "static_permittivity_tensor": [[22.2, 0, 0.1], [0, 28.1, 0], [0.1, 0, 19.0]], "electronic_permittivity_tensor": [[8.55, 0, -0.1], [0, 7.84, 0], [-0.1, 0, 8.02]], "born_charges_e": [{"site": "La1", "mean": 4.43, "tensor": [[4.57, 0, -0.64], [0, 3.65, 0], [-0.73, 0, 5.08]]}, {"site": "La2", "mean": 4.01, "tensor": [[4.23, 0.37, 0.62], [0.31, 4.27, -0.12], [0.55, -0.09, 3.54]]}, {"site": "N", "mean": -4.56, "tensor": [[-4.29, 0, -0.99], [0, -4.9, 0], [-0.72, 0, -4.5]]}, {"site": "Te1", "mean": -2.62, "tensor": [[-2.64, 0, 0.28], [0, -2.56, 0], [0.24, 0, -2.65]]}, {"site": "Te2", "mean": -2.75, "tensor": [[-3.06, 0, 0.14], [0, -2.34, 0], [0.2, 0, -2.84]]}, {"site": "Te3", "mean": -2.53, "tensor": [[-3.03, 0, -0.04], [0, -2.39, 0], [-0.09, 0, -2.16]]}], "infrared_active_frequencies_cm-1": [39, 59, 75, 77, 83, 85, 97, 102, 109, 111, 112, 125, 141, 143, 182, 379, 389, 446], "permittivity_that_each_adds": [3.77, 1.32, 0.54, 0.11, 1.0, 0.31, 1.34, 0.47, 1.01, 0.52, 1.33, 0.01, 0.95, 0.02, 0.01, 0.66, 0.9, 0.69], "other_optical_frequencies_cm-1": [21, 59, 60, 61, 65, 76, 87, 88, 94, 98, 101, 111, 117, 122, 125, 149, 159, 200, 280, 440, 442], "highest_polar_longitudinal_frequency_cm-1": 503}, "ground_state": {"method": "r²SCAN+rVV10", "program": "dft", "energy_above_hull_meV_per_atom": 32, "magnetic_order": "none"}, "notes_on_the_results": {"notes": ["Of the 15.0 that the ions add to the mean permittivity, 3.77 comes from the vibration at 39 cm⁻¹ (kinetic energy 61% La and 39% Te), 1.34 from that at 97 cm⁻¹ (68% La and 32% Te) and 1.33 from that at 112 cm⁻¹ (52% La and 48% Te). The polar vibrations' mean frequency, weighted by what each adds and taken over inverse squares, is 64 cm⁻¹.", "The lowest optical vibration's kinetic energy is 76% La and 24% Te, and the highest one's 97% N.", "The structure's symmetry forbids piezoelectricity."]}, "run_times": {"this_property": ["r²SCAN+rVV10 finite-difference Γ-point phonons with their ground state (14 atoms, 36 k-points): 1.9 min on 16 vCPUs (AMD EPYC).", "r²SCAN DFPT permittivity and Born charges with their ground state (14 atoms, 36 k-points, further k-points of its own for the field's response): 47 s on 16 vCPUs (AMD EPYC).", "Together these used 44 vCPU-minutes."]}}